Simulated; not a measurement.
{"material": "Al₀.₀₆₂₅Ga₀.₉₃₇₅N/In₀.₁₈₇₅Al₀.₈₁₂₅N on GaN(10−10)", "family": "junctions of wurtzite nitrides and oxides", "design": {"substrate": "GaN", "face": "10-10", "first": "Al0.0625Ga0.9375N", "second": "In0.1875Al0.8125N"}, "junction": "Al₀.₀₆₂₅Ga₀.₉₃₇₅N/In₀.₁₈₇₅Al₀.₈₁₂₅N on GaN(10−10)", "substrate": "GaN", "face": "10-10", "method": "VASP 6.6.1, with our DFT code for larger cells. Each layer is strained to the substrate's lattice and relaxed in r²SCAN+rVV10. Its band edges are HSE06's, plus the shift that spin–orbit coupling gives the valence edge in r²SCAN. A superlattice of the two, relaxed in r²SCAN, lines them up. An alloy's conduction edge is the centre of its lowest unfolded valley. For the second layer, our DFT code then relaxed the small cell and several random ones of 256 atoms in r²SCAN+rVV10, under the same strain, and calculated their levels in HSE06. The random cells' mean edges take the place of the small cell's. They are lined up with that cell by the mean potential at their atoms. The two programs' energies are matched at the small cell's highest filled and lowest empty levels, and our DFT code's unfolded weights are scaled to match VASP's in the small cell. The superlattice, the spin–orbit shift and the structures that are shown are the small cell's.", "check_against_measurements": {"summary": "Against ten measured wurtzite junctions, all with GaN or ZnO as one side, changes in the barrier for holes were worse than predicting none. That comes from ScAlN on GaN, which missed a second-hand value (Jin et al., 2020, as quoted by Lonergan et al., 2026) by 0.79 eV. Our DFT code gives the same barrier within 0.01, and the cause is unchecked. Scandium was left out of these rules after that was seen. The other nine missed by 0.07 on average, where their measured barriers average only 0.11 and none is over 0.25, so they miss the bar too. Of four barriers for electrons, two came out at about half the measured value, and one at over twice it. Larger barriers are unchecked, and the gaps weren't scored.", "properties": {"barrier for electrons": {"bar": "missed, with only four measured junctions against the six needed, which were 0.18 eV off on barriers that average 0.33", "least_change_taken_as_resolved": "0.35 eV"}, "barrier for holes": {"bar": "missed, with an error in a change of 0.25 eV, or 0.09 without one junction with scandium, where predicting no change has 0.17 and the bar is half of that", "least_change_taken_as_resolved": "0.35 eV"}}, "failed": {"barrier for holes, counting one junction with scandium, which was then left out of the family": "an error in a change of 0.25 eV, against a bar of 0.09 and 0.17 for predicting no change"}}, "limits": "The atoms are at rest and the interfaces abrupt. Each layer is taken as coherent and uniform, whether or not it could be grown so. This method's gaps are mostly too small, by up to about 0.3 eV in cubic III–V compounds, 0.5 in cubic II–VI ones and 0.9 in ZnO, so it can close a narrow gap that is really open. In the second layer, the small cell lines indium up in a chain, which tends to lift and split its top valence levels. That is why the edges are from larger cells. The splitting and the structures that are shown, the superlattice's too, have the chain, and aren't the random alloy's. The random cells' standard errors are only from the scatter between them, and their edges aren't known to have converged with their size. In the second layer, the highest level of some random cells is a tail state with little of Γ's weight, and their band itself lies lower. The alloy of the first layer has only its small cell. An alloy's small cell can split its top valence bands without any strain, which lifts its valence edge. The small cell also mixes the valleys, so the conduction edge can lie 0.3 eV or more above the cell's lowest level, and is then uncertain by about 0.1. The check against measurements was made without the larger cells, so it doesn't test that step.", "definition": "A barrier is the step in energy that a carrier meets in passing from the first layer into the second, as the mean of the superlattice's two interfaces. For electrons it is the second layer's conduction edge less the first's, and for holes the first layer's valence edge less the second's.", "barriers_eV": {"HSE06": {"electrons": 0.146, "holes": 0.331}, "HSE06 with spin–orbit coupling": {"electrons": 0.146, "holes": 0.334}}, "alignment_as_calculated": "of type I, with both carriers in the first layer, though its smaller barrier is near enough to zero for the method's error to change the type", "first_layer": {"material": "Al0.0625Ga0.9375N", "cell": "one special quasirandom structure of 32 atoms", "unstrained_a_by_Vegards_law_A": 3.177, "mean_strain_in_plane_percent": 0.2, "strain_along_growth_axis_percent": -0.16, "mean_tensile_stress_in_plane_GPa": 0.8, "mean_bond_lengths_A": {"Al–N": 1.897, "Ga–N": 1.948}, "band_gap_eV": {"HSE06": 3.323, "HSE06 with spin–orbit coupling": 3.323}, "HSE06_valleys_above_conduction_edge_eV": {"Γ": [0.0], "U": [2.1, 2.09, 2.1], "K": [2.95], "M": [3.07, 3.01, 3.07]}, "r2SCAN_splitting_of_top_two_valence_bands_by_strain_and_the_cells_low_symmetry_eV": 0.019, "structure_before_relaxing": {"cell_A": [[10.362, 0.0, 0.0], [0.0, 6.364, 0.0], [0.0, -3.182, 5.496]], "symbols": ["Al", "N", "Ga", "N", "Ga", "N", "Ga", "N", "Ga", "N", "Ga", "N", "Ga", "N", "Ga", "N", "Ga", "N", "Ga", "N", "Ga", "N", "Ga", "N", "Ga", "N", "Ga", "N", "Ga", "N", "Ga", "N"], "positions_A": [[1.295, 0.0, 1.832], [3.238, 0.0, 1.832], [3.886, 1.591, 0.916], [0.648, 1.591, 0.916], [1.295, -1.591, 4.58], [3.238, -1.591, 4.58], [3.886, 0.0, 3.664], [0.648, 0.0, 3.664], [1.295, 3.182, 1.832], [3.238, 3.182, 1.832], [3.886, 4.773, 0.916], [0.648, 4.773, 0.916], [1.295, 1.591, 4.58], [3.238, 1.591, 4.58], [3.886, 3.182, 3.664], [0.648, 3.182, 3.664], [6.476, 0.0, 1.832], [8.419, 0.0, 1.832], [9.067, 1.591, 0.916], [5.829, 1.591, 0.916], [6.476, -1.591, 4.58], [8.419, -1.591, 4.58], [9.067, 0.0, 3.664], [5.829, 0.0, 3.664], [6.476, 3.182, 1.832], [8.419, 3.182, 1.832], [9.067, 4.773, 0.916], [5.829, 4.773, 0.916], [6.476, 1.591, 4.58], [8.419, 1.591, 4.58], [9.067, 3.182, 3.664], [5.829, 3.182, 3.664]]}, "structure_after_relaxing": {"cell_A": [[10.362, 0.0, 0.0], [0.0, 6.364, 0.0], [0.0, -3.182, 5.494]], "symbols": ["Al", "N", "Ga", "N", "Ga", "N", "Ga", "N", "Ga", "N", "Ga", "N", "Ga", "N", "Ga", "N", "Ga", "N", "Ga", "N", "Ga", "N", "Ga", "N", "Ga", "N", "Ga", "N", "Ga", "N", "Ga", "N"], "positions_A": [[1.287, 0.0, 1.831], [3.186, -0.0, 1.83], [3.873, 1.585, 0.92], [0.671, 1.556, 0.938], [1.29, -1.59, 4.579], [3.242, -1.591, 4.577], [3.873, -0.0, 3.656], [0.671, 0.0, 3.624], [1.29, 3.182, 1.829], [3.242, 3.182, 1.83], [3.873, 4.779, 0.92], [0.671, 4.808, 0.938], [1.29, 1.59, 4.579], [3.242, 1.591, 4.577], [3.882, 3.182, 3.663], [0.65, 3.182, 3.664], [6.473, 0.0, 1.831], [8.422, -0.0, 1.83], [9.073, 1.588, 0.918], [5.827, 1.589, 0.919], [6.472, -1.589, 4.579], [8.428, -1.588, 4.579], [9.073, -0.0, 3.661], [5.827, 0.0, 3.662], [6.472, 3.182, 1.829], [8.428, 3.182, 1.826], [9.073, 4.776, 0.918], [5.827, 4.775, 0.919], [6.472, 1.589, 4.579], [8.428, 1.588, 4.579], [9.063, 3.182, 3.663], [5.836, 3.182, 3.664]]}}, "second_layer": {"material": "In0.1875Al0.8125N", "cell": "one special quasirandom structure of 32 atoms, and 12 random cells of 256 for its edges", "unstrained_a_by_Vegards_law_A": 3.184, "mean_strain_in_plane_percent": 0.66, "strain_along_growth_axis_percent": -0.38, "mean_tensile_stress_in_plane_GPa": 2.2, "mean_bond_lengths_A": {"Al–N": 1.912, "In–N": 2.106}, "band_gap_eV": {"HSE06": 3.8, "HSE06 with spin–orbit coupling": 3.803}, "standard_errors_of_the_random_cells_mean_eV": {"valence_edge": 0.019, "conduction_edge": 0.006, "gap": 0.023}, "small_cells_HSE06_valleys_above_its_own_conduction_edge_eV": {"Γ": [0.0], "U": [1.66, 1.72, 1.66], "K": [2.1], "M": [2.5, 2.56, 2.5]}, "small_cells_r2SCAN_splitting_of_top_two_valence_bands_by_strain_and_its_low_symmetry_eV": 0.304, "small_cells_own_highest_level_above_the_valence_edge_eV": 0.227, "structure_before_relaxing": {"cell_A": [[10.362, 0.0, 0.0], [0.0, 6.364, 0.0], [0.0, -3.182, 5.493]], "symbols": ["In", "N", "Al", "N", "Al", "N", "Al", "N", "In", "N", "Al", "N", "Al", "N", "In", "N", "Al", "N", "Al", "N", "Al", "N", "Al", "N", "Al", "N", "Al", "N", "Al", "N", "Al", "N"], "positions_A": [[1.295, 0.0, 1.831], [3.238, 0.0, 1.831], [3.886, 1.591, 0.916], [0.648, 1.591, 0.916], [1.295, -1.591, 4.578], [3.238, -1.591, 4.578], [3.886, 0.0, 3.662], [0.648, 0.0, 3.662], [1.295, 3.182, 1.831], [3.238, 3.182, 1.831], [3.886, 4.773, 0.916], [0.648, 4.773, 0.916], [1.295, 1.591, 4.578], [3.238, 1.591, 4.578], [3.886, 3.182, 3.662], [0.648, 3.182, 3.662], [6.476, 0.0, 1.831], [8.419, 0.0, 1.831], [9.067, 1.591, 0.916], [5.829, 1.591, 0.916], [6.476, -1.591, 4.578], [8.419, -1.591, 4.578], [9.067, 0.0, 3.662], [5.829, 0.0, 3.662], [6.476, 3.182, 1.831], [8.419, 3.182, 1.831], [9.067, 4.773, 0.916], [5.829, 4.773, 0.916], [6.476, 1.591, 4.578], [8.419, 1.591, 4.578], [9.067, 3.182, 3.662], [5.829, 3.182, 3.662]]}, "structure_after_relaxing": {"cell_A": [[10.362, 0.0, 0.0], [0.0, 6.364, 0.0], [0.0, -3.182, 5.494]], "symbols": ["In", "N", "Al", "N", "Al", "N", "Al", "N", "In", "N", "Al", "N", "Al", "N", "In", "N", "Al", "N", "Al", "N", "Al", "N", "Al", "N", "Al", "N", "Al", "N", "Al", "N", "Al", "N"], "positions_A": [[1.328, -0.0, 1.825], [3.49, -0.0, 1.828], [3.978, 1.603, 0.889], [0.466, 1.575, 0.777], [1.21, -1.573, 4.594], [3.155, -1.462, 4.664], [3.906, 0.0, 3.705], [0.558, 0.0, 3.787], [1.275, 3.182, 1.809], [3.412, 3.182, 1.688], [3.978, 4.761, 0.889], [0.467, 4.789, 0.777], [1.21, 1.573, 4.594], [3.155, 1.462, 4.664], [3.928, 3.182, 3.711], [0.587, 3.182, 3.804], [6.457, 0.0, 1.836], [8.383, -0.0, 1.844], [8.971, 1.584, 0.902], [5.898, 1.594, 0.894], [6.527, -1.576, 4.572], [8.409, -1.579, 4.567], [9.015, 0.0, 3.674], [5.844, 0.0, 3.684], [6.52, 3.182, 1.812], [8.43, 3.182, 1.83], [8.971, 4.78, 0.902], [5.898, 4.77, 0.894], [6.527, 1.576, 4.572], [8.409, 1.579, 4.567], [9.007, 3.182, 3.682], [6.061, 3.182, 3.664]]}}, "superlattice_before_relaxing": {"cell_A": [[10.362, 0.0, 0.0], [0.0, 6.364, 0.0], [0.0, 0.0, 21.976]], "symbols": ["Al", "N", "Ga", "N", "Ga", "N", "Ga", "N", "Ga", "N", "Ga", "N", "Ga", "N", "Ga", "N", "Ga", "N", "Ga", "N", "Ga", "N", "Ga", "N", "Ga", "N", "Ga", "N", "Ga", "N", "Ga", "N", "Al", "N", "Ga", "N", "Ga", "N", "Ga", "N", "Ga", "N", "Ga", "N", "Ga", "N", "Ga", "N", "Ga", "N", "Ga", "N", "Ga", "N", "Ga", "N", "Ga", "N", "Ga", "N", "Ga", "N", "Ga", "N", "In", "N", "Al", "N", "Al", "N", "Al", "N", "In", "N", "Al", "N", "Al", "N", "In", "N", "Al", "N", "Al", "N", "Al", "N", "Al", "N", "Al", "N", "Al", "N", "Al", "N", "Al", "N", "In", "N", "Al", "N", "Al", "N", "Al", "N", "In", "N", "Al", "N", "Al", "N", "In", "N", "Al", "N", "Al", "N", "Al", "N", "Al", "N", "Al", "N", "Al", "N", "Al", "N", "Al", "N"], "positions_A": [[1.287, -0.0, 1.831], [3.186, -0.0, 1.83], [3.873, 1.585, 0.92], [0.671, 1.556, 0.938], [1.29, 4.774, 4.579], [3.242, 4.773, 4.577], [3.873, -0.0, 3.656], [0.671, 0.0, 3.624], [1.29, 3.182, 1.829], [3.242, 3.182, 1.83], [3.873, 4.779, 0.92], [0.671, 4.808, 0.938], [1.29, 1.59, 4.579], [3.242, 1.591, 4.577], [3.882, 3.182, 3.663], [0.65, 3.182, 3.664], [6.473, 0.0, 1.831], [8.422, 6.364, 1.83], [9.073, 1.588, 0.918], [5.827, 1.589, 0.919], [6.472, 4.775, 4.579], [8.428, 4.776, 4.579], [9.073, 6.364, 3.661], [5.827, -0.0, 3.662], [6.472, 3.182, 1.829], [8.428, 3.182, 1.826], [9.073, 4.776, 0.918], [5.827, 4.775, 0.919], [6.472, 1.589, 4.579], [8.428, 1.588, 4.579], [9.063, 3.182, 3.663], [5.836, 3.182, 3.664], [1.287, 3.182, 7.325], [3.186, 3.182, 7.324], [3.873, 4.767, 6.414], [0.671, 4.738, 6.432], [1.29, 1.592, 10.073], [3.242, 1.591, 10.071], [3.873, 3.182, 9.15], [0.671, 3.182, 9.118], [1.29, 0.0, 7.324], [3.242, 0.0, 7.324], [3.873, 1.597, 6.414], [0.671, 1.626, 6.432], [1.29, 4.772, 10.073], [3.242, 4.773, 10.071], [3.882, 0.0, 9.157], [0.65, -0.0, 9.158], [6.473, 3.182, 7.325], [8.422, 3.182, 7.324], [9.073, 4.77, 6.412], [5.827, 4.771, 6.413], [6.472, 1.593, 10.073], [8.428, 1.594, 10.073], [9.073, 3.182, 9.155], [5.827, 3.182, 9.156], [6.472, 0.0, 7.323], [8.428, 0.0, 7.321], [9.073, 1.594, 6.412], [5.827, 1.593, 6.413], [6.472, 4.771, 10.073], [8.428, 4.77, 10.073], [9.063, 6.364, 9.158], [5.836, 0.0, 9.159], [1.328, 6.364, 12.814], [3.49, 0.0, 12.816], [3.978, 1.603, 11.877], [0.466, 1.575, 11.766], [1.21, 4.791, 15.583], [3.155, 4.902, 15.652], [3.906, 0.0, 14.694], [0.558, 0.0, 14.776], [1.275, 3.182, 12.797], [3.412, 3.182, 12.676], [3.978, 4.761, 11.877], [0.467, 4.789, 11.766], [1.21, 1.573, 15.583], [3.155, 1.462, 15.652], [3.928, 3.182, 14.699], [0.587, 3.182, 14.792], [6.457, 0.0, 12.825], [8.383, 0.0, 12.832], [8.971, 1.584, 11.891], [5.898, 1.594, 11.882], [6.527, 4.788, 15.561], [8.409, 4.785, 15.555], [9.015, 0.0, 14.662], [5.844, 0.0, 14.672], [6.52, 3.182, 12.801], [8.43, 3.182, 12.818], [8.971, 4.78, 11.891], [5.898, 4.77, 11.882], [6.527, 1.576, 15.561], [8.409, 1.579, 15.555], [9.007, 3.182, 14.67], [6.061, 3.182, 14.653], [1.328, 3.182, 18.307], [3.49, 3.182, 18.31], [3.978, 4.785, 17.371], [0.466, 4.757, 17.26], [1.21, 1.609, 21.077], [3.155, 1.72, 21.146], [3.906, 3.182, 20.188], [0.558, 3.182, 20.27], [1.275, 6.364, 18.291], [3.412, 0.0, 18.17], [3.978, 1.579, 17.371], [0.467, 1.607, 17.26], [1.21, 4.755, 21.077], [3.155, 4.644, 21.146], [3.928, 0.0, 20.193], [0.587, 0.0, 20.286], [6.457, 3.182, 18.318], [8.383, 3.182, 18.326], [8.971, 4.766, 17.384], [5.898, 4.776, 17.376], [6.527, 1.606, 21.054], [8.409, 1.603, 21.049], [9.015, 3.182, 20.156], [5.844, 3.182, 20.166], [6.52, 0.0, 18.295], [8.43, 0.0, 18.312], [8.971, 1.598, 17.384], [5.898, 1.588, 17.376], [6.527, 4.758, 21.054], [8.409, 4.761, 21.049], [9.007, 0.0, 20.164], [6.061, 0.0, 20.147]]}, "superlattice_after_relaxing": {"cell_A": [[10.362, 0.0, 0.0], [0.0, 6.364, 0.0], [0.0, 0.0, 21.976]], "symbols": ["Al", "N", "Ga", "N", "Ga", "N", "Ga", "N", "Ga", "N", "Ga", "N", "Ga", "N", "Ga", "N", "Ga", "N", "Ga", "N", "Ga", "N", "Ga", "N", "Ga", "N", "Ga", "N", "Ga", "N", "Ga", "N", "Al", "N", "Ga", "N", "Ga", "N", "Ga", "N", "Ga", "N", "Ga", "N", "Ga", "N", "Ga", "N", "Ga", "N", "Ga", "N", "Ga", "N", "Ga", "N", "Ga", "N", "Ga", "N", "Ga", "N", "Ga", "N", "In", "N", "Al", "N", "Al", "N", "Al", "N", "In", "N", "Al", "N", "Al", "N", "In", "N", "Al", "N", "Al", "N", "Al", "N", "Al", "N", "Al", "N", "Al", "N", "Al", "N", "Al", "N", "In", "N", "Al", "N", "Al", "N", "Al", "N", "In", "N", "Al", "N", "Al", "N", "In", "N", "Al", "N", "Al", "N", "Al", "N", "Al", "N", "Al", "N", "Al", "N", "Al", "N", "Al", "N"], "positions_A": [[1.28, 0.0, 1.84], [3.19, 0.0, 1.806], [3.859, 1.613, 0.913], [0.668, 1.556, 0.961], [1.288, 4.774, 4.566], [3.244, 4.777, 4.578], [3.873, 0.0, 3.643], [0.668, 0.0, 3.623], [1.284, 3.182, 1.846], [3.241, 3.182, 1.863], [3.859, 4.751, 0.913], [0.668, 4.808, 0.961], [1.288, 1.59, 4.566], [3.244, 1.587, 4.578], [3.887, 3.182, 3.678], [0.642, 3.182, 3.666], [6.46, 0.0, 1.777], [8.414, 6.364, 1.803], [9.068, 1.591, 0.889], [5.831, 1.59, 0.821], [6.471, 4.776, 4.56], [8.425, 4.777, 4.57], [9.068, 6.364, 3.643], [5.828, -0.0, 3.623], [6.461, 3.182, 1.781], [8.42, 3.182, 1.805], [9.068, 4.773, 0.889], [5.831, 4.774, 0.821], [6.471, 1.588, 4.56], [8.425, 1.587, 4.57], [9.055, 3.182, 3.651], [5.84, 3.182, 3.631], [1.286, 3.182, 7.288], [3.189, 3.182, 7.336], [3.876, 4.768, 6.418], [0.667, 4.736, 6.405], [1.285, 1.59, 10.002], [3.263, 1.573, 10.128], [3.86, 3.182, 9.179], [0.675, 3.182, 9.058], [1.288, 0.0, 7.281], [3.243, 0.0, 7.326], [3.876, 1.596, 6.418], [0.667, 1.628, 6.405], [1.285, 4.774, 10.002], [3.263, 4.791, 10.128], [3.878, -0.0, 9.16], [0.653, -0.0, 9.094], [6.47, 3.182, 7.333], [8.419, 3.182, 7.336], [9.068, 4.77, 6.412], [5.83, 4.771, 6.404], [6.474, 1.592, 10.093], [8.414, 1.592, 10.11], [9.072, 3.182, 9.178], [5.817, 3.182, 9.173], [6.473, -0.0, 7.328], [8.427, 0.0, 7.33], [9.068, 1.594, 6.412], [5.83, 1.593, 6.404], [6.474, 4.772, 10.093], [8.414, 4.772, 10.11], [9.06, 6.364, 9.178], [5.832, -0.0, 9.171], [1.326, 6.364, 12.807], [3.482, -0.0, 12.841], [3.99, 1.575, 11.883], [0.469, 1.571, 11.731], [1.222, 4.79, 15.601], [3.163, 4.895, 15.648], [3.909, -0.0, 14.705], [0.566, -0.0, 14.786], [1.266, 3.182, 12.781], [3.398, 3.182, 12.624], [3.99, 4.789, 11.883], [0.469, 4.792, 11.731], [1.222, 1.574, 15.601], [3.163, 1.469, 15.648], [3.921, 3.182, 14.664], [0.598, 3.182, 14.797], [6.473, 0.0, 12.875], [8.398, -0.0, 12.859], [8.978, 1.58, 11.914], [5.893, 1.593, 11.978], [6.53, 4.787, 15.578], [8.416, 4.783, 15.567], [9.025, -0.0, 14.682], [5.849, 0.0, 14.704], [6.536, 3.182, 12.844], [8.447, 3.182, 12.84], [8.978, 4.784, 11.914], [5.893, 4.771, 11.978], [6.53, 1.577, 15.578], [8.416, 1.581, 15.567], [9.018, 3.182, 14.687], [6.06, 3.182, 14.681], [1.323, 3.182, 18.367], [3.483, 3.182, 18.295], [3.975, 4.784, 17.367], [0.481, 4.756, 17.289], [1.221, 1.611, 21.149], [3.129, 1.738, 21.079], [3.916, 3.182, 20.156], [0.537, 3.182, 20.35], [1.274, 6.364, 18.345], [3.408, -0.0, 18.169], [3.975, 1.58, 17.367], [0.481, 1.608, 17.289], [1.221, 4.753, 21.149], [3.129, 4.626, 21.079], [3.933, 0.0, 20.198], [0.572, 0.0, 20.363], [6.463, 3.182, 18.308], [8.39, 3.182, 18.321], [8.982, 4.766, 17.389], [5.897, 4.776, 17.383], [6.518, 1.607, 21.025], [8.409, 1.603, 21.009], [9.011, 3.182, 20.144], [5.85, 3.182, 20.142], [6.522, 0.0, 18.287], [8.436, -0.0, 18.308], [8.982, 1.598, 17.389], [5.897, 1.588, 17.383], [6.518, 4.757, 21.025], [8.409, 4.761, 21.009], [9.005, -0.0, 20.155], [6.063, 0.0, 20.128]]}, "run_times": ["r²SCAN+rVV10 relaxation of the 32-atom cell in our DFT code (32 atoms): 14 s on 16 vCPUs (Intel Xeon).", "HSE06 levels of the 32-atom cell in our DFT code (32 atoms): 29 s on 16 vCPUs (Intel Xeon).", "r²SCAN+rVV10 relaxation of a random cell of 256 atoms in our DFT code, 12 runs (256 atoms): 93 to 431 s each on 32 vCPUs (AMD EPYC, Intel Xeon).", "HSE06 levels of a random cell of 256 atoms in our DFT code, 6 runs (256 atoms): 80 to 295 s each on 32 vCPUs (AMD EPYC, Intel Xeon).", "HSE06 levels of a random cell of 256 atoms in our DFT code, 6 runs (256 atoms): 13 to 19 s each on one H100."]}